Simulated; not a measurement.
{"formula": "LiGaO2", "space_group": "R-3m", "property": "spin–orbit splittings at the band edges", "method": {"name": "r²SCAN with spin–orbit coupling", "program": "dft", "known_error": "In our tests on 11 semiconductors with no atom heavier than tellurium, r²SCAN's split-off energies were typically 5% under the measured ones (in Carrier and Wei, arXiv:cond-mat/0403409), while its gaps are usually too narrow, and its spin splittings have had only one test against measurement (Sakano et al., arXiv:1205.3005)."}, "notes": ["The bands, and so the gap, were made self-consistent with spin–orbit coupling, with no atom moved.", "The crystal has an inversion, which with time reversal keeps every level twofold, so no band's spins are split.", "Coordinates of k are in the reciprocal axes of the conventional cell.", "The remaining notes are on the crystal's structure and ground state.", "The measured crystal that matches it was made under high pressure, and may be only metastable at normal pressure.", "A real form can lie above another if it is made at high pressure or temperature. DFT can also misrank two forms, as r²SCAN puts rutile above anatase, and hcp Co above bcc.", "The gap in r²SCAN is typically 20 to 30% too narrow, by our tests."], "structure": {"cell": {"a": 2.908, "c": 14.408}, "sites": [["Li", "3a", 0, 0, 0], ["Ga", "3b", 0, 0, 0.5], ["O", "6c", 0, 0, 0.2415]], "relaxed_in": "r²SCAN", "starting_structure": "a measured one from the Crystallography Open Database"}, "values": {"r²SCAN_gap_without_the_coupling_eV": 4.88, "r²SCAN_gap_with_the_coupling_eV": 4.88, "valence_top_at": "near k = (0.19, 0.19, 0)", "conduction_bottom_at": "Γ", "valence_spin_splitting_meV": 0, "valence_spin_splitting_coefficient_α_eV_Å": 0, "conduction_spin_splitting_meV": 0, "conduction_spin_splitting_coefficient_α_eV_Å": 0}, "measured": ["Measured on LiGaO2 (orthorhombic, Pna21): band gap 5.6 eV.", "Measured on LiGaO2 (Pna21): band gap 5.2 eV."], "ground_state": {"method": "r²SCAN", "program": "dft", "energy_above_hull_meV_per_atom": 38, "magnetic_order": "none"}, "notes_on_the_results": {"notes": ["Without the coupling, neither edge is a threefold level that lies clear of the other bands, so no split-off energy is given.", "The remaining notes are on the crystal's structure and ground state.", "The crystal lies 38 meV per atom above another structure of this formula, a measured one (COD 1526802) in space group Pna2_1."]}, "run_times": {"this_property": ["r²SCAN+SOC single point with band energies (4 atoms, 256 k-points, with a search for the band edges over many further k-points): 6 s on 4 vCPUs (AMD EPYC)."]}}